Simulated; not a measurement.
{"formula": "NaSi3BO8", "space_group": "P-1", "property": "orbital make-up of the electronic states", "method": {"name": "r²SCAN, with Löwdin's projections of the states", "program": "our DFT code", "known_error": "In our tests on 61 crystals, our DFT code and VASP agreed within 0.05 eV on a centre and 1 point on a share nine times in ten, but another choice of orbitals often changes a share by 10 to 60% of itself, and typically moves a centre by 0.1 eV, or by 0.3 for an early metal's d and 0.7 for a metal's p."}, "notes": ["Our DFT code projects the states on free atoms' orbitals, made orthogonal by Löwdin's method, and our own script averages over energy, so counts and shares are approximate.", "A shell's centre is the mean energy of the middle 80% of its filled states, over all its element's atoms, and its marks are the means around their 10% and 90% points. Its count includes its share of the bonds, so a formally empty shell has one too.", "What a shell has below the lowest energy that is counted, as in the 2s bands of N, O and F, is left out, so its count can be short.", "Energies are from the valence-band top, and states are counted down to −12 eV. A shell may have gaps between its marks, so its centre is a mean and needn't be a level. Weight in a distant band can pull a mark far out, and the centre too.", "The shares of the highest filled and the lowest empty state are means over any states that are degenerate with them. Those within 0.3 eV can differ, since a flatter band nearby can outweigh that state.", "The remaining notes are on the crystal's structure and ground state.", "The gap in r²SCAN is typically 20 to 30% too narrow, by our tests."], "caution": "Some of these results are doubtful; see the notes after them.", "values": {"filled_shells": {"Si 3p": {"electrons_per_atom": 0.9, "centre_eV": -5.04, "lower_mark_eV": -7.5, "upper_mark_eV": -2.1}, "B 2p": {"electrons_per_atom": 1.0, "centre_eV": -5.51, "lower_mark_eV": -7.3, "upper_mark_eV": -3.4}, "O 2p": {"electrons_per_atom": 5.1, "centre_eV": -3.11, "lower_mark_eV": -7.2, "upper_mark_eV": -0.7}}, "shares_within_0.3_eV_of_the_valence_band_top_percent": {"O 2p": 98, "Si 3p": 1, "the rest": 1}, "shares_within_0.3_eV_of_the_conduction_band_bottom_percent": {"O 2p": 3, "Si 3p": 2, "B 2p": 1, "the rest": 94}, "shares_of_the_highest_filled_state_percent": {"O 2p": 98, "the rest": 1}, "shares_of_the_lowest_empty_state_percent": {"O 2p": 1, "Si 3p": 1, "the rest": 98}}, "structure": {"cell": {"a": 6.818, "b": 7.194, "c": 7.441, "alpha": 115.37, "beta": 100.68, "gamma": 107.03}, "sites": [["Na", "2i", 0.1322, 0.2629, 0.2483], ["Si", "2i", 0.2096, 0.8161, 0.1964], ["Si", "2i", 0.3192, 0.8028, 0.6009], ["Si", "2i", 0.3541, 0.5471, 0.8192], ["B", "2i", 0.2216, 0.173, 0.8523], ["O", "2i", 0.0035, 0.143, 0.8722], ["O", "2i", 0.2035, 0.7085, 0.3491], ["O", "2i", 0.2119, 0.9427, 0.7492], ["O", "2i", 0.2349, 0.6506, 0.982], ["O", "2i", 0.2721, 0.2801, 0.7303], ["O", "2i", 0.2748, 0.571, 0.6101], ["O", "2i", 0.3827, 0.3103, 0.0735], ["O", "2i", 0.4181, 0.0619, 0.3256]], "relaxed_in": "r²SCAN", "starting_structure": "a measured one from the Crystallography Open Database"}, "ground_state": {"method": "r²SCAN", "program": "our DFT code", "energy_above_hull_meV_per_atom": 0, "magnetic_order": "none"}, "notes_on_the_results": {"notes": ["The rest of the states lies in shells that aren't named, such as most elements' outer s, or in no orbital, as between the atoms. At the conduction-band bottom it is so large that the named shells are a poor description. Most metals' empty p shells aren't projected on, so their neighbours' counts and shares take in part of that weight."]}, "run_times": {"this_property": ["Our DFT code, r²SCAN single point with density of states (26 atoms, 80 k-points, 810-point k-mesh for the density of states): 60 s on 16 vCPUs (AMD EPYC)."]}}